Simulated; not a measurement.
{"formula": "CaY2S4", "space_group": "Pnma", "property": "point defect", "of": {"defect": "Cr on Y's site", "site_is_one_of": [["Y", "4c", 0.3541, 0.25, 0.2967], ["Y", "4c", 0.3917, 0.25, 0.9168]]}, "method": {"name": "r²SCAN supercell at one k-point, searched from several starting structures in PBEsol, corrected for its size, and set against HSE06's band edges", "program": "VASP 6.6.1, with our DFT code for the band edges and the permittivity, and pydefect 0.10.1 for the correction", "known_error": "Twenty-nine levels of Ti to Cu, nearly all in tetrahedral semiconductors, were 0.2 eV from measured ones on average, but both in gaps of over 3.5 eV were 0.8 too high; formation energies were 0.5 eV off for Schottky and Frenkel pairs, nearly all in halides, and a like calculation of neutral oxygen vacancies was 0.8 eV off."}, "notes": ["Charges from +3 to −1 were calculated, in a supercell of 84 atoms whose images lie 11.7 Å apart. There, at one mean-value k-point, away from Γ, VASP relaxed 35 defect structures with PBEsol, and then, with r²SCAN, the best at each charge that the defect held. A relaxation stops, often at its first step in the second functional, once it is predicted to gain under 4 meV more in the first or 8 meV in the second, and that gain is counted. One that runs out of steps may have up to 50 meV left. The size correction (after Kumagai and Oba) uses a static permittivity of 14.3 to 15.5 by axis.", "Only the nearest neighbours are listed, so longer bonds may be left out.", "The remaining notes are on the crystal's structure and ground state.", "The gap in r²SCAN is typically 20 to 30% too narrow, by our tests."], "caution": "Some of these results are doubtful; see the notes after them.", "structure": {"cell": {"a": 12.997, "b": 3.898, "c": 13.133}, "sites": [["Ca", "4c", 0.1298, 0.25, 0.0819], ["Y", "4c", 0.3541, 0.25, 0.2967], ["Y", "4c", 0.3917, 0.25, 0.9168], ["S", "4c", 0.0288, 0.25, 0.8824], ["S", "4c", 0.2442, 0.25, 0.4744], ["S", "4c", 0.2821, 0.25, 0.737], ["S", "4c", 0.4672, 0.25, 0.1173]], "relaxed_in": "r²SCAN", "starting_structure": "a calculated one from the Materials Project"}, "values": {"stable_charges": null, "transition_levels": null, "formation_energy_with_fermi_level_at_valence_band_top_eV": null, "formation_energy_with_fermi_level_in_mid_gap_eV": null}, "ground_state": {"method": "r²SCAN", "program": "our DFT code", "energy_above_hull_meV_per_atom": 0, "magnetic_order": "none"}, "notes_on_the_results": {"notes": ["The band edges are HSE06's, by our DFT code, 2.5 eV apart. Aligned by the mean electrostatic potential, HSE06's valence-band top lies 0.37 eV below r²SCAN's, and its conduction-band bottom 0.15 eV above r²SCAN's, whose gap is 1.94 eV with the supercell's settings. Unless it is said below, a deep level stays put while those edges move, so its depth changes by that edge's shift.", "The defect's levels aren't settled, since at a charge of +2 and +1 a run didn't finish or didn't settle.", "The study goes on without counting those runs of the defect, so none of the numbers below is settled. That leaves no calculated state at a charge of +2, though one there may be stable. It may lie far lower, so any formation energy below may be far too high, and any charge beyond those that were calculated is a guess. As the Fermi level rises through the gap, the defect's charge goes from 0 to −1. (0/−1) lies 2.18 eV above the valence-band top and 0.28 eV below the conduction-band bottom.", "At a charge of 0, with three unpaired electrons and 93% of the atoms' spin on one Cr, it has 6 S at 2.43 to 2.75 Å, where Y had 6 S at 2.72 to 2.78 Å. At a charge of −1, with four unpaired electrons and 95% of the atoms' spin on one Cr, it has 6 S at 2.56 to 3.09 Å, where Y had 6 S at 2.72 to 2.78 Å, and lies 0.3 Å off the site.", "Formation energy, not settled: 0.84 eV with the Fermi level in mid-gap (0.84 eV at the valence-band top and 0.56 eV at the conduction-band bottom), under the conditions of growth that favour the defect most, with chemical potentials, counted from the elements at 0 K, of −0.53 eV for Cr and −3.94 eV for Y, in equilibrium with solid CaS from the Materials Project and solid Cr₂S₃ from the Materials Project.", "At a charge of −1 the defect can capture a hole from the valence-band top, which frees 2.18 eV. Its luminescence isn't settled, since its levels aren't, so these numbers are only for information. The atoms then move, by 3.1 amu^½ Å in mass-weighted distance, and give 0.61 eV to phonons, so the emission peaks at 1.57 eV. Of that relaxation, 0.17 eV is the correction for the cell's size, mostly for the ions' polarisation beyond it. The motion and its forces are only those within the cell. By the forces that set off that motion, the phonons' mean energy is 29 meV, and so the Huang–Rhys factor is 21. That makes the band 0.31 eV wide at half its height in the cold, and 0.44 eV at 300 K. The two states' parabolas cross 1.0 eV up, which is the classical barrier to capture without light. Any error in HSE06's gap passes into these energies.", "At a charge of +3, +2, +1 and −1 at least one starting structure didn't settle, or rearranged the whole cell, and is left out. It didn't settle on every site, so a lower one may have been missed. Where Cr has a partly filled d or f shell, its levels are less sure, since r²SCAN misplaces such a shell. At a charge of +3 a state with two unpaired electrons lay lowest in PBEsol, but had some of its charge in a band. So the one that was kept, with no unpaired electrons, may be an excited state, and that charge more stable than it seems.", "The remaining notes are on the crystal's structure and ground state.", "Learned potentials relaxed some other structures of this formula and put them higher, and DFT didn't calculate them, so one may still be lower."]}, "run_times": {"this_property": ["Our DFT code, r²SCAN single point (28 atoms, 20 k-points): 20 s on 4 vCPUs (AMD EPYC).", "Our DFT code, HSE06 single point (28 atoms, 24 k-points): 3.9 min on 32 vCPUs (AMD EPYC).", "Our DFT code, r²SCAN single point with band energies (28 atoms, 32 k-points, bands at 4 k-points): 10 s on 16 vCPUs (AMD EPYC).", "Our DFT code, r²SCAN DFPT Γ-point phonons, permittivity and Born charges with their ground state (28 atoms, 24 k-points, further k-points of its own for the field's response): 3.6 min on 16 vCPUs (AMD EPYC).", "pydefect, finite-size charge corrections, 26 runs: 2 to 4 s each on 4 vCPUs, summing to 69 s.", "Its runs, timed or not, include those on the perfect crystal, and any on an element, but not those behind its hull of competing phases."]}}